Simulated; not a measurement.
{"formula": "Sm2ThS5", "space_group": "Pnma", "property": "relaxed structure and formation energy", "method": {"name": "r²SCAN", "program": "Our DFT code, and our DFT code for spin–orbit coupling", "known_error": "On compounds of trivalent lanthanides with 4f in the core in our tests, it missed measured volumes by 1.5% and five formation enthalpies by 0.1 eV per atom on average. Its competing phases and elements may have used any of our builds. Put on one zero, their energies agreed within 0.13 meV per atom in nine of ten, but about one magnetic run in fifty ended in another state."}, "notes": ["A learned potential took the relaxation's first steps, and DFT finished it. No distortion of lower symmetry was looked for, except any that an order of spins or orbitals brings, so the crystal may be unstable against one.", "The values with spin–orbit coupling rest on a further run, with no atom moved. All the others leave it out. In our tests on ThN and ThTe, the coupling raised the formation energy by 0.01 eV per atom in our DFT code, but by 0.06 and 0.03 in VASP.", "The hull is built from a list of measured and predicted phases of these elements, in the same method. Most of those were relaxed by a learned potential and then loosely by DFT, which in a few left the potential's cell as it was.", "A label such as S1 counts that element's sites, in the structure's order.", "Our list of phases has no other structure of this formula, so none was compared.", "Sm is calculated as trivalent, with its 4f electrons held in the core, so their moment and levels are left out. Its PAW file is pslibrary's, regenerated with an added f projector that was set by agreement with VASP.", "Thorium has no stable isotope, so this crystal is radioactive.", "The gap in r²SCAN is typically 20 to 30% too narrow, by our tests."], "values": {"formation_energy_eV_per_atom": -2.357, "energy_above_hull_meV_per_atom": 9, "band_gap_eV": 1.8, "gap_is_direct": true, "least_direct_gap_eV": 1.8, "density_g_per_cm3": 6.23, "volume_Å3_per_atom": 23.1, "magnetic_order_without_4f_moments": "none", "formation_energy_with_spin_orbit_eV_per_atom": -2.357, "band_gap_with_spin_orbit_eV": 1.72, "least_direct_gap_with_spin_orbit_eV": 1.72, "dimensions_of_bonding": 3, "is_polar": false, "nearest_neighbours_Å": {"Th–S": 2.72, "Sm–S": 2.84}, "neighbours": {"Sm": "8 S at 2.84 to 3.11 Å", "Th": "7 S at 2.72 to 2.89 Å [1 more S at 3.67 Å]", "S1": "1 Th at 2.89 Å and 4 Sm (2 at 2.91 and 2 at 2.97 Å)", "S2": "1 Th at 2.85 Å and 4 Sm (2 at 2.97 and 2 at 3.11 Å)", "S3": "1 Th at 2.89 Å and 4 Sm (2 at 2.97 and 2 at 3.00 Å)", "S4": "2 Th at 2.72 and 2.81 Å and 2 Sm at 2.84 and 2.86 Å"}, "lowest_mixture_of_other_formulas": [{"formula": "Sm2S3", "space_group": "Pnma", "share_of_atoms": 0.625, "formation_energy_eV_per_atom": -2.397, "structure_is_from": "the Materials Project"}, {"formula": "ThS2", "space_group": "Fm-3m", "share_of_atoms": 0.375, "formation_energy_eV_per_atom": -2.315, "structure_is_from": "Alexandria"}], "energy_above_that_mixture_meV_per_atom": 9}, "structure": {"cell": {"a": 12.027, "b": 8.163, "c": 7.53}, "sites": [["Sm", "8d", 0.1791, 0.0013, 0.0139], ["Th", "4c", 0.4911, 0.25, 0.0777], ["S", "4c", 0.2179, 0.25, 0.2958], ["S", "4c", 0.3145, 0.25, 0.8246], ["S", "4c", 0.4993, 0.25, 0.4613], ["S", "8d", 0.1034, 0.0435, 0.6603]], "relaxed_in": "r²SCAN", "before_relaxation": {"source": "a calculated one from the Materials Project", "space_group": "Pnma", "cell": {"a": 12.032, "b": 8.171, "c": 7.533}, "sites": [["Sm", "8d", 0.179, 0.0014, 0.0145], ["Th", "4c", 0.4913, 0.25, 0.0774], ["S", "4c", 0.2178, 0.25, 0.2969], ["S", "4c", 0.3141, 0.25, 0.8256], ["S", "4c", 0.4995, 0.25, 0.4611], ["S", "8d", 0.1031, 0.0432, 0.6608]]}}, "notes_on_the_results": {"notes": ["The earlier builds can't add it with PAW files that hold 4f electrons in the core. The two runs' gaps are 1.72 eV with the coupling and 1.80 eV without it, and the gap that is given adds that change to the ground state's own.", "Through its 8 S, Sm shares faces with 4 Sm, edges with 1 Sm and 4 Th, and corners with 6 Sm and 2 Th. Through its 7 S, Th shares edges with 8 Sm and 2 Th, and corners with 4 Sm.", "The formation energy is relative to rhombohedral Sm (with weak antiferromagnetic 5d moments in r²SCAN; another order or stacking of that metal may lie slightly lower), fcc Th and orthorhombic S₈.", "The ThS₂ in the mixture lies 13 meV per atom below a measured form, which is in space group Pnma (COD 7222862).", "The relaxed crystal is itself among the listed phases, one from the Materials Project, and the Materials Project or the COD lists a sample in its space group.", "Formation energies here have false steps from one lanthanide to the next. The energy above the hull mostly cancels these steps. These calculations overstate the lanthanides' contraction. In our r²SCAN tests against measured cells, insulators' volumes were typically 2% too large with Pr or Nd and 1 to 2% too small with Dy to Tm, against 0.5% too large with Y, La or Lu. Sm's empty 4f level may really lie below the conduction band, and narrow the gap.", "No moments survive from a start with parallel spins.", "The band gap is direct, at Γ."]}, "run_times": {"relaxation_and_ground_state": ["The learned potential PET-OMat, first guess at the structure, which DFT may not use (32 atoms): 10 s on 4 vCPUs (AMD EPYC).", "Our DFT code, r²SCAN single point, 2 runs (32 atoms): 18 s (18 k-points, spin-polarised) and 19 s (75 k-points) on 16 vCPUs (AMD EPYC).", "Our DFT code, r²SCAN relaxation (32 atoms, 18 k-points, 6 steps): 16 s on 16 vCPUs (AMD EPYC).", "Our DFT code, r²SCAN single point with band energies, 4 runs (32 atoms, 18 k-points): from 11 s (bands at 6 k-points) to 34 s (bands at 60 k-points) on 16 vCPUs (AMD EPYC), summing to 75 s.", "Our DFT code, r²SCAN single point with band energies (32 atoms, 8 k-points, bands at 12 k-points): 15 s on 16 vCPUs (Intel Xeon).", "Our DFT code, r²SCAN+SOC single point with band energies (32 atoms, 8 k-points, bands at 12 k-points, with a search for the band edges over many further k-points): 84 s on 16 vCPUs (Intel Xeon).", "Together these used 61 vCPU-minutes."]}}